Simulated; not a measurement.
{"formula": "C10H6N2O4Se2", "space_group": "P2_1/c", "property": "effective masses", "method": {"name": "r²SCAN+rVV10 without spin–orbit coupling or phonons, as the bare bands' conductivity masses, averaged over each edge's carriers at 300 K", "program": "The DFT code and BoltzTraP2 26.3.1"}, "notes": ["A carrier's mass is the harmonic mean over directions.", "The distance to the next band is the least at one k-point, among the states within 0.1 eV of the edge.", "Values are capped at 50 mₑ. A heavier mass is only rough, and the interpolation's noise can make it far too light.", "Coordinates of k are in the reciprocal axes of the conventional cell."], "caution": "The crystal's structure or ground state is in some doubt; see the notes after the results.", "values": {"electron_mass_mₑ": 5.4, "electron_masses_by_direction_mₑ": {"along b": 2.1, "along c": 12, "normal to the bc plane": "over 50"}, "electron_density_of_states_mass_mₑ": 11, "effective_density_of_conduction_states_at_300_K_per_cm3": 8.6e+20, "conduction_bottom_at": "near k = (0, 0.37, 0.03)", "distance_to_the_next_conduction_band_eV": 0.0, "hole_mass_mₑ": 10, "hole_masses_by_direction_mₑ": {"along b": 3.8, "at 14° from a": 40, "at 14° from the normal to the ab plane": "over 50"}, "hole_density_of_states_mass_mₑ": 15, "effective_density_of_valence_states_at_300_K_per_cm3": 1.4e+21, "valence_top_at": "near k = (0, 0.37, 0.03)", "distance_to_the_next_valence_band_eV": 0.0}, "structure": {"cell": {"a": 8.842, "b": 5.138, "c": 14.656, "beta": 123.61}, "sites": [["C", "4e", 0.0361, 0.1825, 0.0915], ["C", "4e", 0.0943, 0.1557, 0.6901], ["C", "4e", 0.1635, 0.0005, 0.1197], ["C", "4e", 0.3069, 0.0304, 0.2389], ["C", "4e", 0.3492, 0.167, 0.8865], ["H", "4e", 0.2492, 0.1437, 0.9073], ["H", "4e", 0.4482, 0.1859, 0.4389], ["H", "4e", 0.4181, -0.0173, 0.8967], ["O", "4e", 0.0147, 0.5286, 0.1961], ["O", "4e", 0.4385, 0.6079, 0.7946], ["N", "4e", 0.2585, 0.2448, 0.2745], ["Se", "4e", 0.1866, 0.7366, 0.0393]], "relaxed_in": "r²SCAN+rVV10", "starting_structure": "a measured one from the Crystallography Open Database"}, "ground_state": {"method": "r²SCAN+rVV10", "program": "dft", "energy_above_hull_meV_per_atom": 301, "magnetic_order": "none"}, "notes_on_the_results": {"notes": ["Electrons, whose edge lies at a point near k = (0, 0.37, 0.03): 2.15 mₑ along b, 12.2 along c and 120 normal to the bc plane, with a harmonic mean of 5.40. Their density-of-states mass, with all bands and valleys, is 10.6 mₑ. At the edge's own wavevector, the next band lies 0.07 eV higher. Among the states within 0.1 eV of the edge, that vertical distance falls to zero.", "Holes, whose edge lies at a point near k = (0, 0.37, 0.03): 3.75 mₑ along b, 40.2 at 14° from a and 150 at 14° from the normal to the ab plane, with a harmonic mean of 10.1. Their density-of-states mass, with all bands and valleys, is 14.7 mₑ. At the edge's own wavevector, the next band lies 0.02 eV lower. Among the states within 0.1 eV of the edge, that vertical distance falls to zero.", "The remaining notes are on the crystal's structure and ground state.", "Its volume ends 7% smaller than in the measured structure from which it began. The calculation leaves out thermal and zero-point expansion.", "In our tests on crystals of molecules, so narrow a gap in r²SCAN+rVV10 was typically 25 to 40% narrower than HSE06's, which may itself be too narrow."], "on_the_method": {"known_error": "We have no test on crystals of molecules or on bands as narrow as its electrons' and holes', whose masses depend strongly on the functional, and whose real carriers often hop as small polarons."}}, "run_times": {"this_property": ["r²SCAN+rVV10 single point with band energies, 6 runs (48 atoms, 24 k-points): from 17 s (bands at 2 k-points) to 92 s (bands at 320 k-points) on 16 vCPUs, summing to 4.7 min.", "BoltzTraP2, band interpolation and Boltzmann transport (48 atoms, 4 bands, 347 irreducible k-points): 3 s on 4 vCPUs (Intel Xeon).", "Together these used 75 vCPU-minutes."]}}